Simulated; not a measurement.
{"material": "amorphous Hf₆₆Al₁₆Zr₁₂Lu₆ oxide", "family": "amorphous high-κ oxides", "design": {"base": "Hf", "second": "Zr", "second_percent": 12, "third": "Al", "third_percent": 16, "fourth": "Lu", "fourth_percent": 6, "nitrogen": 0}, "nominal_atomic_percent": {"Al": 5.54, "Hf": 22.84, "Lu": 2.08, "O": 65.4, "Zr": 4.15}, "method": "One cell of this glass, which learned potentials quenched from the melt and DFT then relaxed. One cell's values scatter about the glass's. Springs kept the hot anions from pairing. So fast a quench leaves more disorder than a real glass has, and the composition may really crystallise or unmix. VASP then calculated the cells in r²SCAN+rVV10 at one k-point, without spin. A cell counts as relaxed if no force is over 0.15 eV/Å. A learned potential proposes how the ions follow a strain or a field, and directions in which it slides are pinned. That can leave one cell's modulus a fifth too high. The moduli are Voigt's averages, an upper bound. Neighbours are counted within 1.32 times the cation's usual distance to its three nearest anions, and their means are over the cations. The mean bond length averages each kind of bond's median. The formation energy is from the elements' crystals and molecules, whose runs had their own cutoff and k-meshes, with no correction. The electrons' responses are plain r²SCAN's. The spectrum is of independent electrons on a finer mesh, with the empty bands raised by HSE06's shift. Tauc's line is fitted where α is 30,000 to 200,000 per cm, and no gap is given where it ends well below the cells' lowest transitions. The index is at 633 nm, from ε∞ in a finite field, with that spectrum's dispersion.", "check_against_measurements": {"summary": "Against measurements on dense films and bulk glasses of oxides and oxynitrides, this method's mean error, and its root-mean-square error in a change, were: density 1% low and 5% (45 cases); Young's modulus 18% low and 21% (29 cases); index 1% high and 3% (34 cases); dielectric constant κ 3% low and 37% (76 cases); Tauc gap 13% low and 23% (31 cases, and 1 with no value). Over amorphous materials of all sorts, they were 1% high and 2% for 50 bond lengths, and 1% high and 13% for 53 coordination numbers. No formation energy or thermal conductivity was compared.", "properties": {"density": {"bar": "met", "least_change_taken_as_resolved": "12%"}, "Young's modulus": {"bar": "missed, with an error in a change of 21% (23% among films), against a bar of 11% and 64% for predicting no change", "least_change_taken_as_resolved": "26%"}, "refractive index": {"bar": "missed, with an error in a change of 4.1% among films, against a bar of 3.5% and 19% for predicting no change", "least_change_taken_as_resolved": "7%"}, "dielectric constant κ": {"bar": "missed, with an error in a change of 37% (45% among films), against a bar of 15% and 90% for predicting no change", "least_change_taken_as_resolved": "57%"}, "Tauc gap": {"bar": "missed, with an error in a change of 23%, against a bar of 9% and 39% for predicting no change", "least_change_taken_as_resolved": "26%"}, "mean bond length": {"bar": "missed, with an error in a change of 2.7% among films, against a bar of 2% and 22% for predicting no change", "least_change_taken_as_resolved": "4%"}, "mean coordination number": {"bar": "missed, with an error in a change of 13% (15% among films), against a bar of 10% and 69% for predicting no change", "least_change_taken_as_resolved": "17%"}}}, "atoms_in_the_cell": {"Al": 6, "Hf": 23, "Lu": 2, "O": 66, "Zr": 4}, "density_g_per_cm3": 8.202, "youngs_modulus_gpa": 152.447, "mean_coordination": 6.086, "mean_bond_length_angstrom": 2.089, "formation_energy_ev_per_atom": -3.647, "static_dielectric_constant": 16.87, "refractive_index": 2.044, "tauc_gap_ev": 5.433, "bulk_modulus_gpa": 116.716, "shear_modulus_gpa": 59.442, "electronic_dielectric_constant": 4.063, "hse06_gap_between_levels_at_gamma_ev": 5.006, "failures": [], "structure_from_the_learned_potential": {"cubic_cell_side_angstrom": 10.743, "positions_angstrom": {"Al": [[0.067, 7.357, 2.58], [4.874, 8.161, 0.537], [8.993, 8.911, 10.237], [4.218, 7.577, 8.547], [9.597, 3.001, 2.449], [9.302, 0.044, 8.151]], "Hf": [[0.036, 0.01, 5.675], [8.052, 5.255, 3.946], [5.037, 5.351, 1.704], [9.818, 2.542, 10.36], [1.786, 4.627, 1.022], [7.245, 8.201, 7.252], [1.903, 5.534, 7.882], [0.217, 6.954, 9.914], [10.043, 10.587, 2.063], [0.176, 3.83, 5.368], [1.78, 2.23, 7.881], [7.064, 1.896, 7.686], [7.075, 6.026, 9.887], [9.163, 4.764, 7.743], [7.484, 10.729, 4.68], [6.686, 2.625, 1.342], [4.904, 0.4, 9.823], [2.755, 5.7, 4.398], [4.718, 3.592, 9.465], [2.042, 1.768, 3.585], [2.128, 1.149, 0.375], [2.527, 9.028, 3.398], [5.557, 8.014, 4.255]], "Lu": [[5.439, 2.888, 4.587], [4.458, 10.732, 6.283]], "O": [[7.972, 4.073, 2.312], [5.365, 3.621, 2.584], [2.844, 0.161, 2.181], [3.73, 7.528, 10.214], [6.035, 7.8, 8.844], [3.701, 4.513, 0.232], [8.663, 1.897, 1.253], [0.589, 6.445, 1.192], [8.709, 1.374, 9.092], [8.858, 7.129, 10.261], [3.725, 6.319, 7.343], [4.18, 4.643, 5.243], [1.806, 7.499, 8.626], [8.802, 4.258, 9.683], [5.788, 0.217, 8.077], [5.452, 5.346, 8.839], [3.685, 1.725, 4.703], [0.405, 3.831, 7.467], [6.685, 9.433, 3.26], [9.461, 6.816, 3.57], [0.703, 8.962, 6.385], [10.515, 6.354, 7.947], [3.745, 9.049, 7.642], [5.584, 3.231, 7.451], [0.995, 2.403, 9.704], [0.021, 8.949, 9.793], [9.416, 10.392, 4.093], [0.19, 0.719, 0.472], [5.048, 1.376, 1.039], [8.7, 9.689, 0.987], [6.812, 4.457, 5.262], [3.087, 5.611, 2.402], [0.273, 0.306, 7.853], [1.613, 3.89, 3.974], [6.202, 6.314, 3.276], [6.367, 1.319, 5.781], [9.463, 5.388, 5.729], [1.348, 5.198, 9.853], [8.494, 3.093, 6.994], [2.866, 10.32, 10.008], [1.576, 10.539, 4.364], [7.656, 6.098, 7.833], [6.1, 7.019, 5.949], [5.577, 9.761, 0.4], [2.32, 2.686, 1.702], [3.612, 7.52, 4.538], [6.213, 2.136, 9.755], [0.578, 9.043, 2.237], [4.292, 9.893, 4.241], [8.366, 9.388, 8.657], [0.872, 1.936, 5.73], [3.027, 3.813, 8.004], [2.7, 0.565, 7.322], [6.372, 9.423, 5.82], [3.481, 1.923, 9.634], [8.749, 0.299, 6.479], [8.832, 8.134, 6.056], [10.613, 3.723, 1.166], [6.066, 6.863, 0.687], [6.585, 1.27, 3.177], [1.324, 5.64, 5.878], [4.233, 8.485, 2.186], [0.001, 1.64, 2.986], [6.261, 4.351, 0.252], [1.227, 7.345, 3.944], [9.434, 3.589, 4.102]], "Zr": [[1.844, 9.521, 8.329], [5.491, 5.249, 6.744], [10.475, 7.225, 5.646], [5.132, 10.561, 2.352]]}}, "structure_relaxed_by_dft": {"cubic_cell_side_angstrom": 10.693, "positions_angstrom": {"Al": [[0.024, 7.35, 2.566], [4.903, 8.092, 0.539], [8.915, 8.864, 10.214], [4.174, 7.522, 8.558], [9.526, 3.007, 2.439], [9.282, 0.014, 8.147]], "Hf": [[0.041, 0.029, 5.663], [7.99, 5.249, 3.918], [4.992, 5.304, 1.663], [9.81, 2.523, 10.322], [1.771, 4.612, 1.009], [7.17, 8.192, 7.246], [1.898, 5.523, 7.846], [0.225, 6.949, 9.882], [9.977, 10.576, 2.047], [0.148, 3.818, 5.351], [1.788, 2.23, 7.842], [7.089, 1.866, 7.637], [7.069, 5.945, 9.859], [9.127, 4.759, 7.71], [7.454, 10.649, 4.651], [6.644, 2.568, 1.312], [4.895, 0.338, 9.72], [2.721, 5.679, 4.374], [4.715, 3.545, 9.401], [2.021, 1.771, 3.573], [2.176, 1.158, 0.367], [2.499, 8.986, 3.361], [5.518, 7.967, 4.225]], "Lu": [[5.423, 2.885, 4.55], [4.444, 0.006, 6.213]], "O": [[7.904, 4.05, 2.278], [5.312, 3.569, 2.536], [2.828, 0.163, 2.178], [3.731, 7.385, 10.24], [5.988, 7.773, 8.845], [3.661, 4.449, 0.202], [8.639, 1.866, 1.255], [0.586, 6.432, 1.196], [8.699, 1.366, 9.064], [8.831, 7.086, 10.236], [3.711, 6.311, 7.302], [4.156, 4.628, 5.204], [1.834, 7.474, 8.615], [8.727, 4.238, 9.639], [5.834, 0.18, 7.996], [5.426, 5.325, 8.802], [3.653, 1.728, 4.715], [0.409, 3.827, 7.451], [6.66, 9.369, 3.235], [9.364, 6.823, 3.552], [0.711, 8.93, 6.381], [10.476, 6.355, 7.898], [3.764, 9.028, 7.672], [5.597, 3.204, 7.413], [1.039, 2.423, 9.683], [10.682, 8.953, 9.727], [9.387, 10.353, 4.08], [0.227, 0.738, 0.48], [4.957, 1.354, 0.984], [8.623, 9.661, 0.998], [6.792, 4.428, 5.249], [3.064, 5.591, 2.377], [0.283, 0.344, 7.828], [1.578, 3.888, 3.943], [6.135, 6.249, 3.265], [6.363, 1.314, 5.727], [9.391, 5.385, 5.704], [1.302, 5.177, 9.795], [8.527, 3.066, 6.932], [2.862, 10.237, 9.992], [1.564, 10.487, 4.349], [7.626, 6.1, 7.808], [6.096, 6.974, 5.907], [5.573, 9.698, 0.382], [2.307, 2.686, 1.703], [3.569, 7.503, 4.524], [6.209, 2.07, 9.698], [0.562, 9.022, 2.212], [4.266, 9.849, 4.198], [8.297, 9.343, 8.642], [0.869, 1.938, 5.701], [3.038, 3.812, 7.949], [2.675, 0.552, 7.264], [6.31, 9.37, 5.777], [3.48, 1.876, 9.507], [8.696, 0.291, 6.482], [8.78, 8.155, 6.055], [10.549, 3.726, 1.167], [6.098, 6.804, 0.712], [6.557, 1.242, 3.121], [1.302, 5.613, 5.854], [4.234, 8.429, 2.172], [10.682, 1.66, 2.993], [6.211, 4.287, 0.224], [1.189, 7.313, 3.92], [9.364, 3.603, 4.076]], "Zr": [[1.834, 9.491, 8.289], [5.465, 5.225, 6.713], [10.406, 7.214, 5.64], [5.094, 10.503, 2.322]]}}, "run_times": ["melt and quench on the learned potential PET-MAD-S 1.6 (with VASP's single points, to correct its pressure), 6 runs (99 to 101 atoms): 4,344 to 6,526 s each on 4 vCPUs (AMD EPYC, Intel Xeon).", "r²SCAN+rVV10 relaxation in VASP, 6 runs (99 to 101 atoms): 496 to 7,147 s each on 16 vCPUs (AMD EPYC, Intel Xeon).", "r²SCAN response to a field in VASP, 3 runs (99 to 101 atoms): 2,270 to 3,208 s each on 16 vCPUs (AMD EPYC).", "r²SCAN+rVV10 force constants in VASP, 3 runs (99 to 101 atoms): 849 to 1,330 s each on 16 vCPUs (AMD EPYC).", "r²SCAN+rVV10 elastic constants in VASP, 5 runs (99 to 101 atoms): 941 to 1,805 s each on 16 vCPUs (AMD EPYC, Intel Xeon).", "HSE06 levels in VASP, 3 runs (99 to 101 atoms): 314 to 526 s each on 16 vCPUs (AMD EPYC).", "r²SCAN optical spectrum in VASP, 3 runs (99 to 101 atoms): 958 to 1,015 s each on 16 vCPUs (AMD EPYC)."]}